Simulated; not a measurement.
{"formula": "Sc2Co2Zn15", "space_group": "R-3m", "property": "orbital make-up of the electronic states", "method": {"name": "r²SCAN, with Löwdin's projections of the states", "program": "our DFT code", "known_error": "In our tests on 61 crystals, our DFT code and VASP agreed within 0.05 eV on a centre and 1 point on a share nine times in ten, but another choice of orbitals often changes a share by 10 to 60% of itself, and typically moves a centre by 0.1 eV, or by 0.3 for an early metal's d and 0.7 for a metal's p."}, "notes": ["Our DFT code projects the states on free atoms' orbitals, made orthogonal by Löwdin's method, and our own script averages over energy, so counts and shares are approximate.", "A shell's centre is the mean energy of the middle 80% of its filled states, over all its element's atoms, and its marks are the means around their 10% and 90% points. Its count includes its share of the bonds, so a formally empty shell has one too.", "In our tests against measurement (in arXiv:1505.05245 and arXiv:2007.11150), r²SCAN put the d states of Zn and Cd 1.6 to 3.2 eV too high.", "Energies are from the Fermi level, and states are counted down to −12 eV, or −17 for Sc 3d and Zn 3d. A shell may have gaps between its marks, so its centre is a mean and needn't be a level. Weight in a distant band can pull a mark far out, and the centre too.", "Densities of states are of both spins, and are converged to about 5%, except beside narrow peaks and in dips. Those at the Fermi level are averaged over about 0.1 eV, so beside a steep edge they take in its tail.", "The d shell of Sc is wide enough to take in part of the neighbours' states, so its weight in the filled states and at the Fermi level can be too high.", "The remaining notes are on the crystal's structure and ground state.", "r²SCAN puts the magnetic metals Cr, Fe and Co too low in energy beside many of their compounds, so one that has been made can seem unstable, most of all where that element is among its competing phases.", "r²SCAN can give a metal moments that are too large, or that the real one lacks, and can choose the wrong order."], "caution": "Some of these results are doubtful; see the notes after them.", "structure": {"cell": {"a": 8.671, "c": 12.7}, "sites": [["Sc", "6c", 0, 0, 0.3255], ["Co", "6c", 0, 0, 0.0954], ["Zn", "9d", 0.5, 0, 0.5], ["Zn", "18f", 0.2894, 0, 0], ["Zn", "18h", 0.1688, 0.8312, 0.1847]], "relaxed_in": "r²SCAN", "starting_structure": "a guess, made by putting other elements into a known structure and scaling its cell"}, "values": {"filled_shells": {"Sc 3d": {"electrons_per_atom": 2.3, "centre_eV": -1.56, "lower_mark_eV": -5.6, "upper_mark_eV": -0.2}, "Co 3d": {"electrons_per_atom": 8.0, "centre_eV": -2.03, "lower_mark_eV": -3.6, "upper_mark_eV": -0.5}, "Zn 3d": {"electrons_per_atom": 10.0, "centre_eV": -7.79, "lower_mark_eV": -8.6, "upper_mark_eV": -7.1}}, "states_at_the_fermi_level_per_eV_per_atom": 0.32, "mean_states_per_eV_per_atom_in_ranges_from_the_fermi_level": {"−1.5 to 0 eV": 0.5, "−0.3 to 0 eV": 0.4, "0 to 0.3 eV": 0.38, "0 to 1.5 eV": 0.36}, "shares_at_the_fermi_level_percent": {"Sc 3d": 28, "Co 3d": 24, "Zn 3d": 2, "the rest": 46}, "states_at_the_fermi_level_per_eV_per_atom_of_its_element": {"Sc 3d": 0.86, "Co 3d": 0.73, "Zn 3d": 0.007}}, "ground_state": {"method": "r²SCAN", "program": "our DFT code", "energy_above_hull_meV_per_atom": 46, "magnetic_order": "antiferromagnetic"}, "notes_on_the_results": {"notes": ["Within 1.5 eV of the Fermi level the density of states, per eV and atom and averaged over about 0.1 eV, is highest (0.60) at −0.65 eV. Within 1.5 eV of the Fermi level it is lowest (0.29) at +0.80 eV.", "The rest of the states lies in shells that aren't named, such as most elements' outer s, or in no orbital, as between the atoms. At the Fermi level it is so large that the named shells are a poor description. Most metals' empty p shells aren't projected on, so their neighbours' counts and shares take in part of that weight.", "The remaining notes are on the crystal's structure and ground state.", "In its magnetic order, a distortion shifts atoms by up to 0.01 Å, which is averaged out in the structure that is given."]}, "run_times": {"this_property": ["Our DFT code, r²SCAN single point with density of states (38 atoms, 108 k-points, 500-point k-mesh for the density of states, spin-polarised): 8.4 min on 16 vCPUs (Intel Xeon)."]}}